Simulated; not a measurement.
{"formula": "Na2Te2O7", "space_group": "Imma", "property": "orbital make-up of the electronic states", "method": {"name": "r²SCAN, with Löwdin's projections of the states", "program": "our DFT code", "known_error": "In our tests on 61 crystals, our DFT code and VASP agreed within 0.05 eV on a centre and 1 point on a share nine times in ten, but another choice of orbitals often changes a share by 10 to 60% of itself, and typically moves a centre by 0.1 eV, or by 0.3 for an early metal's d and 0.7 for a metal's p."}, "notes": ["Our DFT code projects the states on free atoms' orbitals, made orthogonal by Löwdin's method, and our own script averages over energy, so counts and shares are approximate.", "A shell's centre is the mean energy of the middle 80% of its filled states, over all its element's atoms, and its marks are the means around their 10% and 90% points. Its count includes its share of the bonds, so a formally empty shell has one too.", "What a shell has below the lowest energy that is counted, as in the 2s bands of N, O and F, is left out, so its count can be short.", "Energies are from the valence-band top, and states are counted down to −12 eV, or −17 for Te 5s. A shell may have gaps between its marks, so its centre is a mean and needn't be a level. Weight in a distant band can pull a mark far out, and the centre too.", "The shares of the highest filled and the lowest empty state are means over any states that are degenerate with them. Those within 0.3 eV can differ, since a flatter band nearby can outweigh that state.", "The rest of the states lies in shells that aren't named, such as most elements' outer s, or in no orbital, as between the atoms. Most metals' empty p shells aren't projected on, so their neighbours' counts and shares take in part of that weight.", "These states are calculated without spin–orbit coupling, which would split Te 5p.", "The remaining notes are on the crystal's structure and ground state.", "The gap in r²SCAN is typically 20 to 30% too narrow, by our tests."], "structure": {"cell": {"a": 7.251, "b": 10.124, "c": 7.46}, "sites": [["Na", "4a", 0, 0, 0], ["Na", "4c", 0.25, 0.25, 0.25], ["Te", "4b", 0, 0, 0.5], ["Te", "4d", 0.25, 0.25, 0.75], ["O", "4e", 0, 0.25, 0.8406], ["O", "8h", 0, 0.0815, 0.2816], ["O", "16j", 0.2069, 0.1208, 0.5689]], "relaxed_in": "r²SCAN", "starting_structure": "a calculated one from the Materials Project"}, "values": {"filled_shells": {"Te 5s": {"electrons_per_atom": 0.7, "centre_eV": -9.89, "lower_mark_eV": -11.8, "upper_mark_eV": -5.7}, "Te 5p": {"electrons_per_atom": 1.3, "centre_eV": -6.02, "lower_mark_eV": -9.0, "upper_mark_eV": -3.2}, "O 2p": {"electrons_per_atom": 5.0, "centre_eV": -2.62, "lower_mark_eV": -6.7, "upper_mark_eV": -0.5}}, "shares_within_0.3_eV_of_the_valence_band_top_percent": {"O 2p": 98, "the rest": 2}, "shares_within_0.3_eV_of_the_conduction_band_bottom_percent": {"O 2p": 47, "Te 5s": 30, "the rest": 23}, "shares_of_the_highest_filled_state_percent": {"O 2p": 99, "the rest": 1}, "shares_of_the_lowest_empty_state_percent": {"O 2p": 45, "Te 5s": 29, "the rest": 26}}, "ground_state": {"method": "r²SCAN", "program": "our DFT code", "energy_above_hull_meV_per_atom": 0, "magnetic_order": "none"}, "run_times": {"this_property": ["Our DFT code, r²SCAN single point with density of states (22 atoms, 5×5×5 k-mesh, 10×10×10 k-mesh for the density of states): 34 s on 16 vCPUs (AMD EPYC)."]}}